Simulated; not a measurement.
{"formula": "YCuSe2", "space_group": "C2/m", "property": "point defect", "of": {"defect": "Zr on Y's site"}, "method": {"name": "r²SCAN supercell at one k-point, searched from several starting structures in PBEsol, corrected for its size, and set against HSE06's band edges", "program": "VASP 6.6.1, with our DFT code for the band edges and the permittivity, and pydefect 0.10.1 for the correction"}, "notes": ["Charges from +1 to −3 were calculated, in a supercell of 48 atoms whose images lie 9.6 Å apart. There, at one mean-value k-point, away from Γ, VASP relaxed 23 defect structures with PBEsol, and then, with r²SCAN, the best at each charge that the defect held. A relaxation stops, often at its first step in the second functional, once it is predicted to gain under 4 meV more in the first or 8 meV in the second, and that gain is counted. One that runs out of steps may have up to 50 meV left. The size correction (after Kumagai and Oba) uses a static permittivity of 11.2 to 15.9 by axis.", "Where Zr has a partly filled d or f shell, its levels are less sure, since r²SCAN misplaces such a shell.", "The remaining notes are on the crystal's structure and ground state.", "r²SCAN puts Cu's and Ag's filled d levels too high, so such a compound's gap is typically 0.6 to 1.1 eV too narrow, and can close."], "caution": "Some of these results are doubtful; see the notes after them.", "structure": {"cell": {"a": 14.556, "b": 4.07, "c": 7.088, "beta": 117.98}, "sites": [["Y", "4i", 0.2496, 0, 0.255], ["Cu", "4i", 0.0642, 0, 0.4056], ["Se", "4i", 0.1267, 0, 0.7954], ["Se", "4i", 0.3805, 0, 0.7058]], "relaxed_in": "r²SCAN", "starting_structure": "a guess, made by putting other elements into another crystal's structure, and relaxing or resizing it with learned potentials"}, "values": {"host_band_gap_eV": 1.97, "stable_charges": [1, 0, -1], "transition_levels": [{"charges": "+1/0", "above_valence_band_eV": 1.28, "below_conduction_band_eV": 0.69, "kind": "electron localised at the defect"}, {"charges": "0/-1", "above_valence_band_eV": null, "below_conduction_band_eV": null}], "formation_energy_with_fermi_level_at_valence_band_top_eV": {"+1": -0.08, "0": 1.2, "-1": 3.11, "-2": 5.21, "-3": 7.71}, "formation_energy_with_fermi_level_in_mid_gap_eV": 0.91, "growth_for_these_energies": {"favours_the_defect": "most", "chemical_potentials_from_elements_at_0_K_eV": {"Zr": -3.9, "Y": -4.78}, "in_equilibrium_with": ["elemental Cu", "solid Cu₃Se₂ from the Materials Project", "solid Y₂Se₃ from the Materials Project", "solid Cu₂ZrSe₃ (structure by analogy)"]}, "unpaired_electrons": {"+1": 0, "0": 1, "-1": 2}, "capture_of_a_carrier": {"charge_before": 0, "captures": "hole", "zero_phonon_line_eV": 1.28, "relaxation_energy_eV": 0.16, "mean_phonon_energy_meV": null, "huang_rhys_factor": null, "classical_barrier_to_nonradiative_capture_eV": null, "emission_peak_if_radiative_eV": 1.12, "emission_width_at_300_K_eV": 0.21}}, "ground_state": {"method": "r²SCAN", "program": "our DFT code", "energy_above_hull_meV_per_atom": 3, "magnetic_order": "none"}, "notes_on_the_results": {"notes": ["Aligned by the mean electrostatic potential, HSE06's valence-band top lies 0.46 eV below r²SCAN's, and its conduction-band bottom 0.09 eV above r²SCAN's, whose gap is 1.42 eV with the supercell's settings. Unless it is said below, a deep level stays put while those edges move, so its depth changes by that edge's shift.", "At the level (+1/0) the electron is localised on a single Zr (one with 6 Se neighbours). Its energy is taken from the orbital that it fills, in the distorted cell with that orbital empty, since r²SCAN would spread it out, and moves with the conduction-band bottom from r²SCAN to HSE06. The level (0/−1) isn't settled, since if the localised electron comes out too deep, it comes out too near the conduction band. The crossing (+1/−1) doesn't depend on that, and lies 1.59 eV above the valence-band top.", "At a charge of +1, it has 6 Se at 2.68 to 2.85 Å and 3 Cu at 3.25 to 3.31 Å, where Y had 6 Se at 2.85 to 2.89 Å and 3 Cu at 3.34 Å. At a charge of −1, with two unpaired electrons and 60% of the atoms' spin on one Zr, it has 6 Se at 2.77 to 2.92 Å and 3 Cu at 3.25 to 3.34 Å, where Y had 6 Se at 2.85 to 2.89 Å and 3 Cu at 3.34 Å. At a charge of 0 the defect has the localised electron. 56% of its orbital is on one Zr. The Zr's 6 bonds to Se, of 2.68 to 2.85 Å, lengthen by between 0.00 and 0.06 Å.", "These energies put the crystal 3 meV per atom above its competing phases of other formulas, which is within the functional's error, so it is taken as level with them, which narrows the chemical potentials' range or fixes them.", "At a charge of 0 the defect can capture a hole from the valence-band top, which frees 1.28 eV. The atoms then move, by 1.8 amu^½ Å in mass-weighted distance, and give 0.16 eV to phonons, so the emission peaks at 1.12 eV. Of that relaxation, 0.08 eV is the correction for the cell's size, mostly for the ions' polarisation beyond it. The motion and its forces are only those within the cell. They relax too little within the cell for the phonons' energy to be told from noise, but by a classical estimate the band is 0.21 eV wide at half its height at 300 K. As it came, that energy is 19 meV, for a Huang–Rhys factor of 8.2, which is only for information. The two states' parabolas cross 2.0 eV up, which is the classical barrier to capture without light. Any error in HSE06's gap passes into these energies. With so little relaxation the barrier can't be told from noise either. In our tests in GaN, this method's emission peaks were 0.15 to 0.9 eV too low.", "These numbers aren't settled, and are only for information. Counted from the valence-band top, the runs put the level (0/−1) at 1.91 eV.", "With the Fermi level less than 0.08 eV above the valence-band top its energy is below zero, so it would form until it had pushed the Fermi level back.", "At a charge of −3, where it isn't stable, the last carriers may be the band's own, which only so small a cell holds near the defect. Each charge's spin was chosen at a k-point that splits degenerate levels, and in PBEsol unless another came close there, so a higher one may be the true one. Only the nearest neighbours are listed, so longer bonds may be left out."], "on_the_method": {"known_error": "Twenty donors' levels were 0.15 eV from measured ones on average, but the seven deeper than 0.1 eV were 0.4 off and the worst 1.4; formation energies were 0.5 eV off for Schottky and Frenkel pairs, nearly all in halides, and a like calculation of neutral oxygen vacancies was 0.8 eV off."}}, "run_times": {"this_property": ["Our DFT code, r²SCAN single point (8 atoms, 48 k-points): 8 s on 4 vCPUs (Intel Xeon).", "Our DFT code, HSE06 single point with band energies (8 atoms, 108 k-points, bands at 2 k-points): 66 s on 16 vCPUs (AMD EPYC).", "Our DFT code, r²SCAN single point with band energies (8 atoms, 108 k-points, bands at 4 k-points): 11 s on 4 vCPUs (Intel Xeon).", "Our DFT code, r²SCAN DFPT Γ-point phonons, permittivity and Born charges with their ground state (8 atoms, 135 k-points, further k-points of its own for the field's response): 59 s on 16 vCPUs (AMD EPYC).", "pydefect, finite-size charge corrections, 33 runs: 2 to 5 s each on 4 vCPUs, summing to 98 s.", "Its runs, timed or not, include those on the perfect crystal, and any on an element, but not those behind its hull of competing phases."]}}